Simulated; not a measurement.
{"formula": "Sr2La6Cu3TiO16", "space_group": "Cmmm", "property": "refractive index and optical absorption", "method": {"name": "r²SCAN by independent particles, moved to HSE06's gap, without excitons, local fields, phonons or spin–orbit coupling", "program": "dft", "known_error": "We have no test on magnets, and in our tests on 54 other crystals with direct gaps over 1.2 eV, it missed the refractive index measured below the gap by 3% on average."}, "notes": ["The onsets share the error of HSE06's gap. In our tests on nine magnetic oxides of copper, HSE06's gap was always wider than the measured one, by 1.4 eV on average.", "The remaining notes are on the crystal's structure and ground state.", "r²SCAN can choose the wrong magnetic order, or give one to a crystal that really has none."], "caution": "Some of these results are doubtful; see the notes after them.", "structure": {"cell": {"a": 5.382, "b": 13.106, "c": 10.77}, "sites": [["Sr", "4i", 0, 0.1434, 0], ["La", "4j", 0, 0.1387, 0.5], ["La", "8n", 0, 0.36, 0.2559], ["Cu", "2c", 0.5, 0, 0.5], ["Cu", "4k", 0, 0, 0.2489], ["Ti", "2b", 0.5, 0, 0], ["O", "4i", 0, 0.3424, 0], ["O", "4j", 0, 0.3169, 0.5], ["O", "8n", 0, 0.1854, 0.2592], ["O", "8o", 0.2493, 0, 0.3751], ["O", "8o", 0.2538, 0, 0.1263]], "relaxed_in": "r²SCAN", "starting_structure": "a calculated one from the Materials Project"}, "values": {"refractive_index_at_long_wavelengths": 2.11, "electronic_permittivity": 4.44, "refractive_index_at_589_nm": 2.17, "refractive_index_at_589_nm_by_polarisation": {"along a": 2.24, "along b": 2.05, "along c": 2.22}, "birefringence_at_long_wavelengths": 0.131, "birefringence_at_589_nm": 0.183, "abbe_number": 21, "onset_of_direct_absorption_at_1_per_μm_eV": 3.65, "onset_above_band_gap_eV": 0.3, "onset_of_direct_absorption_at_10_per_μm_eV": 3.89, "direct_absorption_at_589_nm_per_μm": 0, "efficiency_of_an_ideal_solar_cell_0.5_μm_thick_by_direct_absorption_percent": 0.7}, "ground_state": {"method": "r²SCAN", "program": "dft", "energy_above_hull_meV_per_atom": 26, "magnetic_order": "antiferromagnetic"}, "notes_on_the_results": {"notes": ["Every transition is moved up by 2.48 eV, which makes the least direct gap 3.58 eV, as in HSE06. The band gap in HSE06 is 3.35 eV, and without phonons nothing is absorbed between the two.", "The transition across r²SCAN's least direct gap is forbidden or nearly so: its Kane energy 2|p|²/m is under 0.01 eV. The first transition at that point whose mean Kane energy is 1 eV or more lies 0.34 eV higher.", "Some polarisation reaches 1 per μm at 3.63 eV, and at 4.40 eV all of them do, a spread of 0.77 eV. By axis, it is first reached at 3.69 eV along a, 4.40 eV along b and 3.63 eV along c.", "Up to 11 eV, the mean ε₂, smoothed by 0.1 eV, has peaks of 3.6 at 4.0 eV, 3.0 at 4.7 eV and 5.0 at 8.6 eV.", "The shift exceeds the gap that it corrects, so the strength of the absorption near the edge is uncertain. Where that absorption is strong, the index is uncertain too, even at long wavelengths. In a magnet one shift for all transitions is crude, and those within an ion's own shell, which colour many such crystals, are missing. r²SCAN misplaces the f levels of La, so the transitions from or to them are unreliable.", "The remaining notes are on the crystal's structure and ground state.", "Without a U, the gap in r²SCAN of a compound with moments on an open d shell can be several times too narrow."]}, "run_times": {"this_property": ["HSE06 single point with band energies (56 atoms, 9 k-points, bands at 5 k-points, spin-polarised): 2.1 min on 32 vCPUs (AMD EPYC).", "r²SCAN single point with independent-particle optics (56 atoms, 80 k-points, 20-point k-mesh for the optics, 589 bands, k·p interpolation between the k-points, spin-polarised): 6.0 min on 16 vCPUs (AMD EPYC).", "r²SCAN single point with independent-particle optics (56 atoms, 80 k-points, 1 k-point for the optics, 245 empty bands, spin-polarised): 2.9 min on 16 vCPUs (AMD EPYC).", "Together these used 3.5 vCPU-hours."]}}